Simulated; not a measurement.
{"formula": "Nb6PtAl", "space_group": "Pm-3", "property": "a calculation that gave no result", "of": {"calculation": "magnetocrystalline anisotropy", "settings": {"functional": "r2SCAN", "self-consistent": false}}, "method": {"name": "magnetocrystalline anisotropy, for the crystal as relaxed in r²SCAN", "program": "dft"}, "caution": "The crystal's structure or ground state is in some doubt; see the notes after the results.", "structure": {"cell": {"a": 5.175}, "sites": [["Nb", "6f", 0.2478, 0, 0.5], ["Pt", "1a", 0, 0, 0], ["Al", "1b", 0.5, 0.5, 0.5]], "relaxed_in": "r²SCAN", "starting_structure": "a calculated one, made by putting other elements into a structure from the Materials Project or the Crystallography Open Database and relaxing it with the learned potential PET-OMat"}, "ground_state": {"method": "r²SCAN", "program": "dft", "energy_above_hull_meV_per_atom": 16, "magnetic_order": "ferromagnetic", "kind_of_order_is_decided_in_this_method": false}, "notes_on_the_results": {"notes": ["No orbital moments are given, since the spins' response to spin–orbit coupling could not be solved. By its cubic symmetry the crystal has no anisotropy of second order.", "The remaining notes are on the crystal's structure and ground state.", "The magnetic order is undecided, since the lowest states are too close to rank with confidence. DFT often gives a metal weak moments that the real one lacks, so this one's may not be real.", "The moments vanish in a run with spin–orbit coupling, so the magnetic order that is given may exist only without it."]}, "run_times": {"this_calculation": ["r²SCAN single point with force-theorem magnetic anisotropy, stopped by an error (8 atoms, 250 k-points, spin-polarised): 17 s on 16 vCPUs (AMD EPYC)."]}}